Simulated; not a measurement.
{"property": "the formation energy of a kink in a step, from a kinked vicinal face", "crystal": "fcc Rh", "terrace": "(111)", "step": "the A step (close-packed, with a square microfacet)", "kinked_faces": "(659)", "series": ["Kinks in the A step (close-packed, with a square microfacet) on Rh(111), by the kinks' spacing", "Kinks every 3.5 periods in the A step (close-packed, with a square microfacet) between the (111) terraces of fcc crystals, by the crystal"], "method": "Plane-wave PAW DFT in VASP 6.6.1, in r²SCAN+rVV10, PBEsol, RPBE and LDA, with the dataset Rh (made for PBE), a cutoff of 400 eV and 0.3 eV of first-order Methfessel–Paxton smearing, from which the energies are extrapolated to none. In rVV10, b is 11.95. PBEsol relaxed the atoms, keeping their symmetry, until no force passed 0.008 eV/Å, with rough real-space projectors and at least 9 k-points in the whole zone. Each method's energy is a single point on that structure, stretched to the method's own bulk lattice, on at least 46 k-points in PBEsol and as dense a mesh in the others. Each slab's energy includes a small correction for the truncation of its Ewald sum. The runs have no spin. There is no spin–orbit, zero-point or thermal term. No reconstruction was tried, though some real faces and edges have one.", "definitions": "At a kink a step moves sideways by one row of atoms. Its energy is that of a vicinal face with regularly kinked steps, less that of its terraces, from flat slabs, and less that of the same length of straight step, from a vicinal face with nearly the same terraces' width and thickness. It includes the kinks' interaction at this spacing. The distance between thermal kinks is an estimate for independent single kinks with no vibrational entropy: a × (1 + exp(ε/kT)/2), where a is the spacing of the edge's atoms and ε is the kink's energy. Each slab was cut from the bulk crystal with a centre of inversion, so that its two faces are alike, and no atom is held. Lengths are in Å, and atoms are listed from the outermost in. Neighbours are those within 3.20 Å as cut. An atom's move and the mean change in its distances to them are from the slab as cut. Its d centre is the mean energy of its filled d states, relative to the Fermi level.", "kink_energy_meV": {"r²SCAN+rVV10": 205, "PBEsol": 225, "RPBE": 172, "LDA": 240}, "changes_in_PBEsol's_kink_energy_in_numerical_checks": {"slabs about 9.5 Å thick in place of 12.5": "+28 meV (13%)", "a k-mesh about 1.25 times as coarse each way": "-10 meV (5%)"}, "trial_with_spin": "In r²SCAN+rVV10, on the relaxation's k-mesh and begun with 1 μB on each transition-metal atom, the thinner kinked slab kept up to 0.10 μB on an atom, and changed in energy by +0 meV for each kink, with its terrace and all that lies beneath.", "mean_distance_between_thermal_kinks_nm": {"25 °C": {"r²SCAN+rVV10": 390.0, "PBEsol": 860.0, "RPBE": 110.0, "LDA": 1500.0}, "200 °C": {"r²SCAN+rVV10": 21.0, "PBEsol": 34.0, "RPBE": 9.2, "LDA": 49.0}, "400 °C": {"r²SCAN+rVV10": 4.9, "PBEsol": 6.7, "RPBE": 2.8, "LDA": 8.7}}, "straight_step's_energy_at_this_thickness_meV_per_period": {"r²SCAN+rVV10": 535, "PBEsol": 542, "RPBE": 425, "LDA": 571}, "in_PBEsol": {"kinked_slabs": [{"kinks'_spacing_ang": 9.3, "terraces'_mean_width_ang": 8.8, "missing_neighbours_per_kink_beyond_the_straight_step's": 1.0, "fall_in_the_kink's_energy_by_relaxation_meV": 57, "face": "(659)", "atoms": {"Rh": 76}, "thickness_in_the_terrace's_layers": 5.7, "cell_ang": [[9.622, 0.0, 0.0], [0.74, 8.82, 0.0], [0.0, 0.0, 23.9]], "upper_face's_atoms_that_lack_neighbours": ["Rh at 7.26 5.56 17.74; 6 neighbours; moved by +0.05 -0.10 -0.15; bonds -2.9%; d centre -2.23 eV", "Rh at 9.80 4.95 17.59; 7 neighbours; moved by -0.01 -0.09 -0.13; bonds -2.3%; d centre -2.36 eV", "Rh at 2.74 4.35 17.45; 7 neighbours; moved by -0.03 -0.06 -0.12; bonds -1.9%; d centre -2.32 eV", "Rh at 5.37 3.78 17.31; 8 neighbours; moved by +0.01 -0.01 -0.10; bonds -1.2%; d centre -2.46 eV", "Rh at 7.97 3.14 17.16; 9 neighbours; moved by +0.01 -0.03 -0.09; bonds -1.2%; d centre -2.64 eV", "Rh at 0.94 2.53 17.01; 9 neighbours; moved by +0.01 -0.02 -0.09; bonds -1.1%; d centre -2.64 eV", "Rh at 3.53 1.94 16.87; 9 neighbours; moved by +0.01 +0.02 -0.07; bonds -0.9%; d centre -2.59 eV", "Rh at 6.11 1.31 16.72; 9 neighbours; moved by +0.00 +0.01 -0.06; bonds -0.8%; d centre -2.61 eV", "Rh at 8.70 0.69 16.57; 9 neighbours; moved by +0.01 +0.01 -0.06; bonds -0.8%; d centre -2.61 eV", "Rh at 1.66 0.07 16.41; 9 neighbours; moved by -0.01 +0.00 -0.06; bonds -0.9%; d centre -2.61 eV", "Rh at 4.97 8.29 16.28; 9 neighbours; moved by -0.02 +0.03 -0.03; bonds -0.7%; d centre -2.59 eV", "Rh at 7.57 7.66 16.19; 10 neighbours; moved by -0.02 +0.02 +0.05; bonds +0.1%; d centre -2.66 eV", "Rh at 10.18 7.03 16.03; 10 neighbours; moved by +0.00 +0.01 +0.04; bonds +0.1%; d centre -2.66 eV", "Rh at 3.15 6.41 15.86; 10 neighbours; moved by +0.00 +0.02 +0.03; bonds -0.2%; d centre -2.71 eV", "Rh at 5.71 5.81 15.71; 11 neighbours; moved by -0.03 +0.03 +0.04; bonds -0.3%; d centre -2.93 eV"]}], "straight_slab": {"terraces'_width_ang": 8.5, "face": "(335)", "atoms": {"Rh": 21}, "thickness_in_the_terrace's_layers": 5.7, "cell_ang": [[2.669, 0.0, 0.0], [1.334, 8.75, 0.0], [0.0, 0.0, 23.5]], "upper_face's_atoms_that_lack_neighbours": ["Rh at 2.67 4.81 17.38; 7 neighbours; moved by +0.00 -0.07 -0.13; bonds -1.9%; d centre -2.32 eV", "Rh at 1.33 2.64 16.85; 9 neighbours; moved by +0.00 -0.01 -0.08; bonds -1.0%; d centre -2.61 eV", "Rh at 2.67 0.42 16.30; 9 neighbours; moved by +0.00 +0.01 -0.05; bonds -0.8%; d centre -2.59 eV", "Rh at 2.67 6.93 15.84; 10 neighbours; moved by +0.00 +0.01 +0.06; bonds +0.1%; d centre -2.65 eV"]}}, "bulk_lattices_ang": {"r²SCAN+rVV10": {"a": 3.795}, "PBEsol": {"a": 3.774}, "RPBE": {"a": 3.848}, "LDA": {"a": 3.754}}, "doubts": ["Some of these results are doubtful; see the notes after them."], "notes_on_the_results": {"doubts": ["A numerical check moves PBEsol's 225 meV by 28 meV, so the values may be off by about as much."]}, "run_times": ["r²SCAN+rVV10 fit of a bulk lattice, in VASP (1 atoms): 94 s on 16 vCPUs (AMD EPYC).", "PBEsol fit of a bulk lattice, in VASP (1 atoms): 28 s on 16 vCPUs (Intel Xeon).", "RPBE fit of a bulk lattice, in VASP (1 atoms): 28 s on 16 vCPUs (AMD EPYC).", "LDA fit of a bulk lattice, in VASP (1 atoms): 46 s on 16 vCPUs (AMD EPYC).", "PBEsol relaxation of a slab, in VASP, 11 runs (4 to 21 atoms): 37 to 351 s each on 16 vCPUs (AMD EPYC).", "r²SCAN+rVV10 single point of a slab, in VASP, 10 runs (4 to 21 atoms): 109 to 976 s each on 16 vCPUs (AMD EPYC, Intel Xeon).", "PBEsol relaxation of a slab, in VASP, 2 runs (58 to 76 atoms): 981 to 1,720 s each on 32 vCPUs (AMD EPYC).", "r²SCAN+rVV10 single point of a slab, in VASP, 3 runs (58 to 76 atoms): 392 to 11,114 s each on 32 vCPUs (AMD EPYC).", "PBEsol single point of a slab, in VASP, 12 runs (4 to 21 atoms): 33 to 405 s each on 16 vCPUs (AMD EPYC).", "PBEsol single point of a slab, in VASP, 3 runs (58 to 76 atoms): 2,146 to 5,614 s each on 32 vCPUs (AMD EPYC).", "RPBE single point of a slab, in VASP, 10 runs (4 to 21 atoms): 57 to 596 s each on 16 vCPUs (AMD EPYC, Intel Xeon).", "RPBE single point of a slab, in VASP (76 atoms): 5,152 s on 32 vCPUs (AMD EPYC).", "LDA single point of a slab, in VASP, 10 runs (4 to 21 atoms): 38 to 440 s each on 16 vCPUs (AMD EPYC).", "LDA single point of a slab, in VASP (76 atoms): 4,276 s on 32 vCPUs (AMD EPYC)."]}